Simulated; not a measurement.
{"series": "dissociative adsorption, as the crystal changes (reaction: Si₂H₆(g) → SiH₃* + SiH₃*; face: (001)-2×1; cover of the other sites: none; site: whichever two nearby dimer atoms give the lowest path; strain: strained by −3.0% in its plane)", "what_changes": "the crystal", "about": "These values are gathered from the members' own records, and the series may have further members that aren't given here. A pair of members is compared in the methods that have both. The methods disagree on it if two put it in opposite orders, each by more than any stated margin, and it's otherwise too close to tell if one is within that margin. Signs are counted likewise. A percentage is null where the mean size is within the margin. Agreement between methods doesn't show that they're right.", "quantities": [{"quantity": "the adsorption energy, in eV", "methods_and_checks": ["Plane-wave PAW DFT on slabs in the DFT code, with no zero-point terms. A learned potential proposed the structures, r²SCAN+rVV10 converged them, and any other method is a single point on those. This sort of step missed our check against measurements. Against 3 measured activation energies of hydrides' and HCl's sticking on Si(001) and Ge(001), with zero-point terms added and the lowest of our mechanisms for each, r²SCAN+rVV10 was off by 0.33 eV on average (98% of their mean size), and too low in each. On the same structures the error was 0.26 eV (77%) in HSE06-D3(BJ), 0.21 eV (62%) in rev-vdW-DF2, 0.19 eV (57%) in RPBE. An apparent activation energy of sticking is only a rough measure of the saddle's energy from the gas. RPBE has no dispersion term, so can put a state that dispersion binds, as it does a large adsorbed molecule, far too high. The methods' agreement is therefore also counted without it."], "members": [{"member": "Ge, at whichever two nearby dimer atoms give the lowest path (bare Ge and bare Ge)", "note": "Its own record lists a doubt.", "r²SCAN+rVV10": -0.54, "HSE06-D3(BJ)": -0.73, "rev-vdW-DF2": -0.45, "RPBE": 0.23}, {"member": "Si, at whichever two nearby dimer atoms give the lowest path (bare Si and bare Si)", "note": "Its own record lists a doubt.", "r²SCAN+rVV10": -0.62, "HSE06-D3(BJ)": -0.83, "rev-vdW-DF2": -0.6, "RPBE": 0.11}], "agreement": {"margin": 0.03, "all methods but RPBE": {"on_each_member's_sign": {"agree": 2, "disagree": 0}, "on_each_pair's_order": {"agree": 1, "disagree": 0}}, "all methods": {"on_each_member's_sign": {"agree": 0, "disagree": 2}, "on_each_pair's_order": {"agree": 1, "disagree": 0}}, "HSE06-D3(BJ) against r²SCAN+rVV10": {"on_each_member's_sign": {"agree": 2, "disagree": 0}, "on_each_pair's_order": {"agree": 1, "disagree": 0}, "mean_difference": -0.2, "mean_absolute_difference_as_percent_of_the_mean_size": 34.5, "mean_absolute_difference_in_changes_between_members_as_percent_of_their_mean_size": 25.0}, "rev-vdW-DF2 against r²SCAN+rVV10": {"on_each_member's_sign": {"agree": 2, "disagree": 0}, "on_each_pair's_order": {"agree": 1, "disagree": 0}, "mean_difference": 0.055, "mean_absolute_difference_as_percent_of_the_mean_size": 9.5, "mean_absolute_difference_in_changes_between_members_as_percent_of_their_mean_size": 87.5}, "RPBE against r²SCAN+rVV10": {"on_each_member's_sign": {"agree": 0, "disagree": 2}, "on_each_pair's_order": {"agree": 1, "disagree": 0}, "mean_difference": 0.75, "mean_absolute_difference_as_percent_of_the_mean_size": 129.3, "mean_absolute_difference_in_changes_between_members_as_percent_of_their_mean_size": 50.0}}}, {"quantity": "the reaction energy, in eV", "methods_and_checks": ["Plane-wave PAW DFT on slabs in the DFT code, with no zero-point terms. A learned potential proposed the structures, r²SCAN+rVV10 converged them, and any other method is a single point on those. This sort of step missed our check against measurements. Against 3 measured activation energies of hydrides' and HCl's sticking on Si(001) and Ge(001), with zero-point terms added and the lowest of our mechanisms for each, r²SCAN+rVV10 was off by 0.33 eV on average (98% of their mean size), and too low in each. On the same structures the error was 0.26 eV (77%) in HSE06-D3(BJ), 0.21 eV (62%) in rev-vdW-DF2, 0.19 eV (57%) in RPBE. An apparent activation energy of sticking is only a rough measure of the saddle's energy from the gas. RPBE has no dispersion term, so can put a state that dispersion binds, as it does a large adsorbed molecule, far too high. The methods' agreement is therefore also counted without it."], "members": [{"member": "Ge, at whichever two nearby dimer atoms give the lowest path (bare Ge and bare Ge)", "note": "Its own record lists a doubt.", "r²SCAN+rVV10": -1.94, "HSE06-D3(BJ)": -2.11, "rev-vdW-DF2": -1.57, "RPBE": -0.97}, {"member": "Si, at whichever two nearby dimer atoms give the lowest path (bare Si and bare Si)", "note": "Its own record lists a doubt.", "r²SCAN+rVV10": -2.51, "HSE06-D3(BJ)": -2.71, "rev-vdW-DF2": -2.31, "RPBE": -1.67}], "agreement": {"margin": 0.03, "all methods but RPBE": {"on_each_member's_sign": {"agree": 2, "disagree": 0}, "on_each_pair's_order": {"agree": 1, "disagree": 0}}, "all methods": {"on_each_member's_sign": {"agree": 2, "disagree": 0}, "on_each_pair's_order": {"agree": 1, "disagree": 0}}, "HSE06-D3(BJ) against r²SCAN+rVV10": {"on_each_member's_sign": {"agree": 2, "disagree": 0}, "on_each_pair's_order": {"agree": 1, "disagree": 0}, "mean_difference": -0.185, "mean_absolute_difference_as_percent_of_the_mean_size": 8.3, "mean_absolute_difference_in_changes_between_members_as_percent_of_their_mean_size": 5.3}, "rev-vdW-DF2 against r²SCAN+rVV10": {"on_each_member's_sign": {"agree": 2, "disagree": 0}, "on_each_pair's_order": {"agree": 1, "disagree": 0}, "mean_difference": 0.285, "mean_absolute_difference_as_percent_of_the_mean_size": 12.8, "mean_absolute_difference_in_changes_between_members_as_percent_of_their_mean_size": 29.8}, "RPBE against r²SCAN+rVV10": {"on_each_member's_sign": {"agree": 2, "disagree": 0}, "on_each_pair's_order": {"agree": 1, "disagree": 0}, "mean_difference": 0.905, "mean_absolute_difference_as_percent_of_the_mean_size": 40.7, "mean_absolute_difference_in_changes_between_members_as_percent_of_their_mean_size": 22.8}}}]}